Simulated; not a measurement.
{"formula": "SrPdPtGa2", "space_group": "P4/nmm", "property": "orbital make-up of the electronic states", "method": {"name": "r²SCAN, with Löwdin's projections of the states", "program": "our DFT code", "known_error": "In our tests on 61 crystals, our DFT code and VASP agreed within 0.05 eV on a centre and 1 point on a share nine times in ten, but another choice of orbitals often changes a share by 10 to 60% of itself, and typically moves a centre by 0.1 eV, or by 0.3 for an early metal's d and 0.7 for a metal's p."}, "notes": ["Our DFT code projects the states on free atoms' orbitals, made orthogonal by Löwdin's method, and our own script averages over energy, so counts and shares are approximate.", "A shell's centre is the mean energy of the middle 80% of its filled states, over all its element's atoms, and its marks are the means around their 10% and 90% points. Its count includes its share of the bonds, so a formally empty shell has one too.", "Energies are from the Fermi level, and states are counted down to −12 eV, or −17 for Ga 4s and Ga 4p. A shell may have gaps between its marks, so its centre is a mean and needn't be a level. Weight in a distant band can pull a mark far out, and the centre too.", "Densities of states are of both spins, and are converged to about 5%, except beside narrow peaks and in dips. Those at the Fermi level are averaged over about 0.1 eV, so beside a steep edge they take in its tail.", "The rest of the states lies in shells that aren't named, such as most elements' outer s, or in no orbital, as between the atoms. Most metals' empty p shells aren't projected on, so their neighbours' counts and shares take in part of that weight.", "The empty d shell of Sr is projected on for the shares, and not for the counts.", "The d shell of Sr is wide enough to take in part of the neighbours' states, so its weight at the Fermi level can be too high.", "These states are calculated without spin–orbit coupling, which would split Pt 5d."], "values": {"filled_shells": {"Pd 4d": {"electrons_per_atom": 9.3, "centre_eV": -3.46, "lower_mark_eV": -4.7, "upper_mark_eV": -2.4}, "Pt 5d": {"electrons_per_atom": 9.1, "centre_eV": -3.5, "lower_mark_eV": -5.2, "upper_mark_eV": -2.1}, "Ga 4s": {"electrons_per_atom": 1.3, "centre_eV": -6.56, "lower_mark_eV": -8.6, "upper_mark_eV": -1.5}, "Ga 4p": {"electrons_per_atom": 2.2, "centre_eV": -3.04, "lower_mark_eV": -6.1, "upper_mark_eV": -0.4}}, "states_at_the_fermi_level_per_eV_per_atom": 0.55, "mean_states_per_eV_per_atom_in_ranges_from_the_fermi_level": {"−1.5 to 0 eV": 0.37, "−0.3 to 0 eV": 0.55, "0 to 0.3 eV": 0.52, "0 to 1.5 eV": 0.45}, "shares_at_the_fermi_level_percent": {"Ga 4p": 42, "Pt 5d": 18, "Sr 4d": 18, "Pd 4d": 9, "Ga 4s": 5, "the rest": 9}, "states_at_the_fermi_level_per_eV_per_atom_of_its_element": {"Sr 4d": 0.49, "Pd 4d": 0.24, "Pt 5d": 0.49, "Ga 4s": 0.07, "Ga 4p": 0.57}}, "structure": {"origin_choice": 2, "cell": {"a": 4.402, "c": 10.247}, "sites": [["Sr", "2c", 0.25, 0.25, 0.2457], ["Pd", "2c", 0.25, 0.25, 0.6283], ["Pt", "2a", 0.75, 0.25, 0], ["Ga", "2b", 0.75, 0.25, 0.5], ["Ga", "2c", 0.25, 0.25, 0.8772]], "relaxed_in": "r²SCAN", "starting_structure": "a calculated one from the Open Quantum Materials Database"}, "ground_state": {"method": "r²SCAN", "program": "our DFT code", "energy_above_hull_meV_per_atom": 62, "magnetic_order": "none"}, "notes_on_the_results": {"notes": ["Within 1.5 eV of the Fermi level the density of states, per eV and atom and averaged over about 0.1 eV, is highest (0.56) at −0.05 eV. Within 1.5 eV of the Fermi level it is lowest (0.27) at −1.20 eV.", "The remaining notes are on the crystal's structure and ground state.", "The crystal lies 62 meV per atom above another structure of this formula, one from OQMD in space group P4/nmm too but with its atoms arranged differently."]}, "run_times": {"this_property": ["Our DFT code, r²SCAN single point with density of states, 2 runs (10 atoms, 256 k-points, 1,575-point k-mesh for the density of states): 23 to 43 s each on 16 vCPUs (Intel Xeon).", "Of these, the runs added for the analysis of the shells (methods run: r²SCAN) used 6.1 vCPU-minutes.", "Of these, the runs added for the analysis of the Fermi level (methods run: r²SCAN) used 11 vCPU-minutes.", "A calculation may also rest on runs that weren't added for it."]}}